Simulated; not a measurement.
{"material": "Cu₃Au(111) on AlN(10−10) (wurtzite structure)", "family": "metal films on covalent crystals", "design": {"metal": "Cu3Au(111)", "substrate": "AlN(10-10)"}, "interface": "Cu₃Au(111) on AlN(10−10) (wurtzite structure)", "metal_structure": "L1₂", "model": "A clean film on a clean face, at 0 K. It is strained to a common cell with at least six of its atoms to a layer, and never to a smaller one or a multiple of that, even where the two lattices match, so it usually meets the face at many different sites. The work of adhesion is the work to part them, or twice the metal's surface energy if that is less. The contact angle follows from it by the Young–Dupré equation.", "method": "r²SCAN+rVV10 with PAW at 450 eV, in the DFT code. The learned potential PET-MAD searched for the face's reconstruction and the film's placing, and DFT relaxed the lowest that it found, with the ceramic's lower half held and the film's outer layers rigid. There is no dipole correction. Each material's crystal and surface energy, and an insulator's band edges, were calculated once beforehand, and aren't among this design's timed runs.", "check_against_measurements": {"summary": "This method failed its check. The work of adhesion was compared with published wetting, mostly read at second hand. Nearly all is of liquid drops, whose works were divided by 0.78, the median ratio of the liquids' measured tensions to the calculated surface energies. On 27 pairs, changes were 0.65 J/m² off, where 0.45 was allowed and predicting none gives 0.61, and the values were 0.7 J/m² too high on average, perhaps because the measured faces were oxidised. Changes of metal on one crystal were 0.44 off, against 0.70, and changes of crystal 0.92, against 0.36. The angle was not scored, and the height and the barrier are unchecked. Only six of the listed crystals were compared, and no film of Sb, Bi or a compound.", "properties": {}}, "warnings": ["The film is perfectly ordered, and none of its elements is let gather at a face. Its contact angle is only formal."], "work_of_adhesion_J_per_m2": 1.88, "work_to_part_J_per_m2": 1.88, "work_to_part_before_sides_relax_J_per_m2": 2.52, "work_to_part_by_PET_MAD_J_per_m2": 1.47, "given_back_as_sides_relax_J_per_m2": {"film": 0.28, "ceramic": 0.36}, "contact_angle_degrees": 81, "metal_surface_energy_J_per_m2": 1.63, "ceramic_surface_energy_mean_of_both_faces_J_per_m2": 2.61, "first_layer_above_highest_ceramic_atom_angstrom": 2.18, "first_layer_to_nearest_ceramic_atom": {"Au–Al": {"least_angstrom": 2.49, "mean_angstrom": 2.82, "film_atoms": 2, "film_atoms_near_the_least": 1, "near_means_within_angstrom": 0.35}, "Au–N": {"least_angstrom": 2.93, "mean_angstrom": 2.99, "film_atoms": 2, "film_atoms_near_the_least": 2, "near_means_within_angstrom": 0.35}, "Cu–Al": {"least_angstrom": 2.55, "mean_angstrom": 2.73, "film_atoms": 6, "film_atoms_near_the_least": 6, "near_means_within_angstrom": 0.35}, "Cu–N": {"least_angstrom": 2.03, "mean_angstrom": 2.65, "film_atoms": 6, "film_atoms_near_the_least": 3, "near_means_within_angstrom": 0.35}}, "in_the_top_angstrom_of_a_cell_of_the_bare_face": "2 N and 2 Al", "area_angstrom2": 46.3, "film_principal_strains": [0.0227, -0.0537], "angle_as_laid_between_film_shortest_in_plane_bond_and_face_shortest_repeat_degrees": 28.1, "k_mesh": [5, 3, 1], "electron_barrier_with_HSE06_edges_eV": 3.2, "ceramic_HSE06_gap_on_its_mesh_eV": 5.63, "barrier_range_over_the_middle_atoms_eV": 0.46, "barrier_definition": "The bulk's HSE06 conduction edge, lined up on the electrostatic potential at the slab's middle atoms, less the slab's r²SCAN+rVV10 Fermi level. The range is the span of those atoms' line-ups. That span is between single sites of a thin, relaxed slab, and isn't the mean's error. In 173 test designs the innermost atoms alone moved the mean by at most about 0.25 eV.", "bulk_HSE06_and_r2SCAN_edges_seconds_on_16_CPUs": 20, "crystals": ["Cu₃Au is indexed in Pm-3m, with a = 3.716 Å, as DFT relaxed it. It started from the Crystallography Open Database's entry 9013496, which PET-MAD relaxed first."], "structure_relaxed_by_PET_MAD": {"cell_angstrom": [[0.0, 4.973, 0.0], [-9.309, 0.0, 0.0], [0.0, 0.0, 28.661]], "elements": ["Al", "Al", "Al", "N", "N", "N", "Al", "Al", "Al", "N", "N", "N", "Al", "Al", "Al", "N", "N", "N", "Al", "Al", "Al", "N", "N", "N", "Al", "Al", "Al", "N", "N", "N", "Al", "Al", "Al", "N", "N", "N", "Al", "Al", "Al", "N", "N", "N", "Al", "Al", "Al", "N", "N", "N", "Cu", "Cu", "Cu", "Cu", "Cu", "Cu", "Au", "Au", "Cu", "Cu", "Cu", "Cu", "Cu", "Cu", "Au", "Au", "Cu", "Cu", "Cu", "Cu", "Cu", "Cu", "Au", "Au", "Cu", "Cu", "Cu", "Cu", "Cu", "Cu", "Au", "Au"], "positions_angstrom": [[-6.206, 0.126, 5.695], [-3.103, 0.126, 5.695], [-9.308, 0.126, 5.695], [-6.206, 1.876, 5.5], [-3.103, 1.876, 5.5], [0.0, 1.876, 5.5], [-4.654, 2.459, 6.265], [-1.551, 2.459, 6.265], [-7.757, 2.459, 6.265], [-4.654, 4.358, 6.333], [-1.551, 4.358, 6.333], [-7.757, 4.358, 6.333], [-4.654, 0.015, 8.169], [-1.551, 0.015, 8.169], [-7.757, 0.015, 8.169], [-4.654, 1.901, 8.143], [-1.552, 1.901, 8.143], [-7.757, 1.901, 8.143], [-6.206, 2.483, 9.022], [-3.103, 2.483, 9.022], [0.0, 2.483, 9.022], [-6.206, 4.38, 9.022], [-3.103, 4.38, 9.022], [0.0, 4.38, 9.022], [-6.203, 4.978, 10.824], [-3.095, 4.973, 10.831], [-0.004, 4.974, 10.831], [-6.203, 1.902, 10.829], [-3.094, 1.897, 10.826], [-0.003, 1.898, 10.827], [-4.644, 2.496, 11.692], [-1.548, 2.488, 11.712], [-7.762, 2.499, 11.693], [-4.649, 4.388, 11.716], [-1.549, 4.384, 11.749], [-7.756, 4.391, 11.713], [-4.645, 4.975, 13.52], [-1.547, 4.949, 13.577], [-7.756, 4.984, 13.514], [-4.641, 1.889, 13.507], [-1.546, 1.872, 13.532], [-7.76, 1.898, 13.508], [-6.2, 2.539, 14.307], [-3.096, 2.487, 14.37], [-9.306, 2.507, 14.374], [-6.203, 4.409, 14.36], [-3.124, 4.339, 14.401], [-9.276, 4.36, 14.395], [-3.908, 6.612, 16.783], [-8.584, 4.303, 16.368], [-6.154, 5.302, 16.187], [-10.708, 3.08, 16.741], [-3.698, 4.155, 16.38], [-8.539, 6.815, 16.746], [-6.165, 2.826, 16.79], [-10.838, 5.616, 16.634], [-5.178, 4.367, 18.649], [-9.923, 6.72, 18.884], [-7.626, 2.98, 18.9], [-2.91, 5.516, 18.862], [-5.286, 6.812, 18.961], [-9.89, 4.266, 18.805], [-7.535, 5.437, 18.688], [-2.949, 3.046, 18.825], [-6.755, 6.737, 21.016], [-11.41, 4.251, 21.016], [-4.428, 3.008, 21.016], [-9.082, 5.494, 21.016], [-6.755, 4.251, 21.016], [-11.41, 6.737, 21.016], [-4.428, 5.494, 21.016], [-9.082, 3.008, 21.016], [-3.652, 6.737, 23.161], [-8.307, 4.251, 23.161], [-5.979, 5.494, 23.161], [-10.634, 3.008, 23.161], [-3.652, 4.251, 23.161], [-8.307, 6.737, 23.161], [-5.979, 3.007, 23.161], [-10.634, 5.494, 23.161]]}, "structure_relaxed_by_DFT": {"cell_angstrom": [[0.0, 4.973, 0.0], [-9.309, 0.0, 0.0], [0.0, 0.0, 28.661]], "elements": ["Al", "Al", "Al", "N", "N", "N", "Al", "Al", "Al", "N", "N", "N", "Al", "Al", "Al", "N", "N", "N", "Al", "Al", "Al", "N", "N", "N", "Al", "Al", "Al", "N", "N", "N", "Al", "Al", "Al", "N", "N", "N", "Al", "Al", "Al", "N", "N", "N", "Al", "Al", "Al", "N", "N", "N", "Cu", "Cu", "Cu", "Cu", "Cu", "Cu", "Au", "Au", "Cu", "Cu", "Cu", "Cu", "Cu", "Cu", "Au", "Au", "Cu", "Cu", "Cu", "Cu", "Cu", "Cu", "Au", "Au", "Cu", "Cu", "Cu", "Cu", "Cu", "Cu", "Au", "Au"], "positions_angstrom": [[-6.206, 0.126, 5.695], [-3.103, 0.126, 5.695], [-9.308, 0.126, 5.695], [-6.206, 1.876, 5.5], [-3.103, 1.876, 5.5], [0.0, 1.876, 5.5], [-4.654, 2.459, 6.265], [-1.551, 2.459, 6.265], [-7.757, 2.459, 6.265], [-4.654, 4.358, 6.333], [-1.551, 4.358, 6.333], [-7.757, 4.358, 6.333], [-4.654, 0.015, 8.169], [-1.551, 0.015, 8.169], [-7.757, 0.015, 8.169], [-4.654, 1.901, 8.143], [-1.552, 1.901, 8.143], [-7.757, 1.901, 8.143], [-6.206, 2.483, 9.022], [-3.103, 2.483, 9.022], [0.0, 2.483, 9.022], [-6.206, 4.38, 9.022], [-3.103, 4.38, 9.022], [0.0, 4.38, 9.022], [-6.202, 4.977, 10.823], [-3.093, 4.972, 10.83], [-0.006, 4.973, 10.83], [-6.203, 1.902, 10.826], [-3.094, 1.896, 10.824], [-0.004, 1.897, 10.825], [-4.644, 2.493, 11.695], [-1.55, 2.485, 11.716], [-7.762, 2.496, 11.696], [-4.648, 4.386, 11.706], [-1.55, 4.381, 11.742], [-7.756, 4.388, 11.701], [-4.643, 4.972, 13.517], [-1.547, 4.942, 13.578], [-7.756, 4.981, 13.506], [-4.643, 1.886, 13.491], [-1.548, 1.865, 13.519], [-7.76, 1.894, 13.492], [-6.201, 2.532, 14.312], [-3.098, 2.473, 14.372], [-9.306, 2.49, 14.377], [-6.202, 4.405, 14.33], [-3.124, 4.323, 14.38], [-9.274, 4.342, 14.366], [-3.93, 6.617, 16.77], [-8.619, 4.325, 16.324], [-6.168, 5.28, 16.161], [-10.748, 3.079, 16.72], [-3.704, 4.153, 16.36], [-8.573, 6.832, 16.738], [-6.196, 2.806, 16.785], [-10.859, 5.611, 16.661], [-5.198, 4.35, 18.638], [-9.926, 6.71, 18.881], [-7.618, 2.968, 18.894], [-2.93, 5.517, 18.852], [-5.284, 6.796, 18.941], [-9.894, 4.248, 18.779], [-7.55, 5.426, 18.641], [-2.958, 3.048, 18.805], [-6.76, 6.731, 20.985], [-11.414, 4.245, 20.985], [-4.433, 3.002, 20.985], [-9.087, 5.488, 20.985], [-6.76, 4.245, 20.985], [-11.414, 6.731, 20.985], [-4.433, 5.488, 20.985], [-9.087, 3.002, 20.985], [-3.657, 6.731, 23.131], [-8.312, 4.245, 23.131], [-5.984, 5.488, 23.131], [-10.639, 3.002, 23.131], [-3.657, 4.245, 23.131], [-8.312, 6.731, 23.131], [-5.984, 3.002, 23.131], [-10.639, 5.488, 23.131]]}, "run_times": ["search of a film's placings with PET-MAD (80 atoms): 71 s on 16 vCPUs (AMD EPYC).", "r²SCAN+rVV10 relaxation of a slab, 5 runs (32 to 80 atoms): 55 to 207 s each on 16 vCPUs (AMD EPYC, Intel Xeon).", "r²SCAN+rVV10 levels of a slab (80 atoms): 38 s on 16 vCPUs (AMD EPYC)."]}